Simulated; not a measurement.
{"formula": "BaMoO4", "space_group": "I4_1/a", "property": "point defect", "of": {"defect": "Nb on Mo's site"}, "method": {"name": "DD-RSH-CAM supercell at one k-point, with the atoms held where r²SCAN left them after a search in PBEsol, and corrected for its size", "program": "VASP 6.6.1, with our DFT code for the band gap and the permittivities, and pydefect 0.10.1 for the correction", "known_error": "Four deep acceptors' levels were 0.4 to 1.2 eV deeper than measured."}, "notes": ["Charges from +3 to −1 were calculated, in a supercell of 60 atoms whose images lie 10.9 Å apart. There, at one mean-value k-point, away from Γ, VASP relaxed 17 defect structures with PBEsol, and then, with r²SCAN, the best at each charge that the defect held. A relaxation stops, often at its first step in the second functional, once it is predicted to gain under 4 meV more in the first or 8 meV in the second, and that gain is counted. One that runs out of steps may have up to 50 meV left. The size correction (after Kumagai and Oba) uses a static permittivity of 8.0 to 10.2 by axis.", "This Nb has no valence electron left to give once the defect's charge is −1, so at +1 the further holes are on the host's atoms, some of which may have formed a new bond. Only the nearest neighbours are listed, so longer bonds may be left out.", "The remaining notes are on the crystal's structure and ground state.", "In a wide-gap oxide of Ti, V, Nb, Ta, Mo or W, the gap in r²SCAN is typically 0 to 15% below the measured edge of absorption, by our tests."], "caution": "Some of these results are doubtful; see the notes after them.", "values": {"host_band_gap_eV": 7.45, "stable_charges": [2, 1, 0, -1], "transition_levels": [{"charges": "+2/+1", "above_valence_band_eV": 2.12, "below_conduction_band_eV": 5.33}, {"charges": "+1/0", "above_valence_band_eV": 2.86, "below_conduction_band_eV": 4.59}, {"charges": "0/-1", "above_valence_band_eV": 2.87, "below_conduction_band_eV": 4.57}]}, "structure": {"origin_choice": 2, "cell": {"a": 5.616, "c": 12.758}, "sites": [["Ba", "4a", 0, 0.25, 0.125], ["Mo", "4b", 0, 0.25, 0.625], ["O", "16f", 0.1208, 0.0177, 0.7025]], "relaxed_in": "r²SCAN", "starting_structure": "a measured one from the Crystallography Open Database"}, "ground_state": {"method": "r²SCAN", "program": "our DFT code", "energy_above_hull_meV_per_atom": 0, "magnetic_order": "none"}, "notes_on_the_results": {"notes": ["VASP then ran DD-RSH-CAM on five of the defect's structures and on the perfect cell, with the atoms held. Those are the states that were stable in r²SCAN or might become so, and the hybrid hasn't tested any other charge. The valence-band top is the perfect cell's highest level, moved by r²SCAN's step from its k-point to the true top, and the gap of 7.4 eV is DD-RSH-CAM's by our DFT code. DD-RSH-CAM's share of exact exchange falls from 100% at short range to 30% at long range, which is the inverse of the crystal's electronic permittivity, and is half way between at 0.4 Å. Where a band edge is made of d levels whose shell isn't full, DD-RSH-CAM's gap can be far too wide: by 1 to 3 eV in the monoxides from MnO to NiO (Liu et al., 2020, J. Phys.: Condens. Matter 32, 015502). In our tests it is 0.7 eV too wide in TiO₂, whose shell is empty, and in LiCoO₂, whose cobalt has no moment, it is 6.5 eV where HSE06 gives 4.2.", "As the Fermi level rises through the gap, the defect's charge goes from +2 to +1, then 0, then −1. (+2/+1) lies 2.12 eV above the valence-band top and 5.33 eV below the conduction-band bottom. (+1/0) lies 2.86 eV above the valence-band top and 4.59 eV below the conduction-band bottom. (0/−1) lies 2.87 eV above the valence-band top and 4.57 eV below the conduction-band bottom.", "Counting from the valence-band top, the study from r²SCAN's energies, in HSE06's gap of 5.6 eV, has (+2/+1) at 0.92 eV; (+1/0) unsettled at 1.18 eV; (0/−1) at 1.82 eV. That puts (+2/+1) 4.66 eV and (0/−1) 3.77 eV below HSE06's conduction-band bottom. That study's energy at a charge of 0 isn't plain r²SCAN's, whose self-interaction tends to spread a carrier. The trapped hole's energy is taken from its orbital, as calculated in the same structure without that carrier.", "At a charge of −1, it has 4 O at 1.87 Å, where Mo had 4 O at 1.77 Å. At a charge of 0, with one unpaired electron and 71% of the atoms' spin on one O, it has 4 O at 1.84 to 1.98 Å, where Mo had 4 O at 1.77 Å. At a charge of +1, it has 5 O at 1.82 to 2.11 Å, where Mo had 4 O at 1.77 Å, and lies 0.6 Å off the site, and 2 O atoms have moved 0.7 to 0.9 Å off their sites. At a charge of +2, with one unpaired electron and 91% of the atoms' spin on two O, it has 5 O at 1.78 to 2.12 Å, where Mo had 4 O at 1.77 Å, and lies 0.9 Å off the site, and one O atom has moved 1.5 Å off its site.", "At a charge of 0, DD-RSH-CAM leaves a force of 2.1 eV/Å, net of any in the perfect cell, on an atom, so that state might gain up to some tenths of an eV by relaxing. With self-interaction taken out, the study in r²SCAN traps a hole 1.82 eV from the valence-band top, at a charge of 0. Methods can differ by half an eV or more on such a carrier, even on one structure.", "At a charge of +3 at least one starting structure didn't settle, or rearranged the whole cell, and is left out. Where Nb has a partly filled d or f shell, its levels are less sure, since its structures and spins are r²SCAN's, and a hybrid too can misplace such a shell.", "The charge 0 is stable by only 0.01 eV, which is within this method's error, so it may not be stable at all.", "The remaining notes are on the crystal's structure and ground state.", "Learned potentials relaxed some other structures of this formula and put them higher, and DFT didn't calculate them, so one may still be lower."]}, "run_times": {"this_property": ["Our DFT code, r²SCAN DFPT permittivity and Born charges with their ground state (12 atoms, 4×4×4 k-mesh, 4×4×4 k-mesh for the density and further k-points of its own for the field's response): 9 s on 16 vCPUs (AMD EPYC).", "Our DFT code, RPA@r²SCAN dielectric matrix at one q-point with its ground state (12 atoms, 4 k-points, 839 empty bands, 150 eV screening cutoff): 13 s on 16 vCPUs (AMD EPYC).", "Our DFT code, DD-RSH-CAM single point (12 atoms, 32 k-points): 22 s on 16 vCPUs (AMD EPYC).", "Our DFT code, DD-RSH-CAM's screened stand-in single point with band energies (12 atoms, 32 k-points, bands at 1 k-point): 33 s on 16 vCPUs (AMD EPYC).", "Our DFT code, r²SCAN single point (12 atoms, 4×4×4 k-mesh): 4 s on 4 vCPUs (AMD EPYC).", "Our DFT code, HSE06 single point with band energies (12 atoms, 32 k-points, bands at 1 k-point): 16 s on 16 vCPUs (AMD EPYC).", "Our DFT code, r²SCAN single point with band energies (12 atoms, 5×5×5 k-mesh, bands at 4 k-points): 7 s on 4 vCPUs (Intel Xeon).", "Our DFT code, r²SCAN DFPT Γ-point phonons, permittivity and Born charges with their ground state (12 atoms, 4×4×4 k-mesh, 4×4×4 k-mesh for the density and further k-points of its own for the field's response): 12 s on 16 vCPUs (AMD EPYC).", "pydefect, finite-size charge corrections, 26 runs: 1 to 3 s each on 4 vCPUs, summing to 56 s.", "Its runs, timed or not, include those on the perfect crystal, and the semilocal search for the defect's structures."]}}